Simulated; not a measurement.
{"formula": "LaBiO2Cl2", "space_group": "P4mm", "property": "effective masses", "method": {"name": "r²SCAN without spin–orbit coupling or phonons, as the bare bands' conductivity masses, averaged over each edge's carriers at 300 K", "program": "The DFT code and BoltzTraP2 26.3.1", "known_error": "Without spin–orbit coupling, masses in compounds of Tl, Pb, Bi, Po or At can be far off, and in our tests on two lead chalcogenides were about four times the measured ones or more."}, "notes": ["A carrier's mass is the harmonic mean over directions.", "The distance to the next band is the least at one k-point, among the states within 0.1 eV of the edge.", "Spin–orbit coupling on its heavy atoms can change the masses markedly.", "The remaining notes are on the crystal's structure and ground state.", "With spin–orbit coupling a gap in r²SCAN is usually too narrow, so it needn't be nearer the real one than the gap without."], "structure": {"cell": {"a": 4.016, "c": 7.152}, "sites": [["La", "1a", 0, 0, 0], ["Bi", "1b", 0.5, 0.5, 0.3457], ["O", "2c", 0.5, 0, 0.1871], ["Cl", "1a", 0, 0, 0.5603], ["Cl", "1b", 0.5, 0.5, 0.8362]], "relaxed_in": "r²SCAN", "starting_structure": "a calculated one from the Open Quantum Materials Database"}, "values": {"electron_mass_mₑ": 0.35, "electron_masses_by_direction_mₑ": {"in the ab plane": 0.34, "along c": 0.39}, "electron_density_of_states_mass_mₑ": 0.34, "effective_density_of_conduction_states_at_300_K_per_cm3": 5.1e+18, "conduction_bottom_at": "Z", "distance_to_the_next_conduction_band_eV": 1.33, "hole_mass_mₑ": 1.9, "hole_masses_by_direction_mₑ": {"in the ab plane": 1.3, "along c": 22}, "hole_density_of_states_mass_mₑ": 4.5, "effective_density_of_valence_states_at_300_K_per_cm3": 2.4e+20, "valence_top_at": "R", "distance_to_the_next_valence_band_eV": 0.46}, "ground_state": {"method": "r²SCAN", "program": "dft", "energy_above_hull_meV_per_atom": 30, "magnetic_order": "none"}, "notes_on_the_results": {"notes": ["The remaining notes are on the crystal's structure and ground state.", "The crystal lies 30 meV per atom above another structure of this formula, one from our own calculations in space group Imma.", "Without spin–orbit coupling, a wide gap in r²SCAN of an oxide of Bi is typically within about 10% of the measured edge of absorption."]}, "run_times": {"this_property": ["r²SCAN single point with band energies, 6 runs (6 atoms, 72 k-points): from 12 s (bands at 54 k-points) to 44 s (bands at 320 k-points) on 4 vCPUs (Intel Xeon), summing to 2.4 min.", "BoltzTraP2, band interpolation and Boltzmann transport (6 atoms, 3 bands, 507 irreducible k-points): 16 s on 4 vCPUs (AMD EPYC).", "Together these used 11 vCPU-minutes."]}}